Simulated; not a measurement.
{"property": "capture of carriers at a defect's level", "host": "diamond", "formula": "C", "space_group": "Fd-3m", "defect": "O on a site of C next to O on a site of C", "symbol": "O_C–O_C", "level": "(+1/0)", "series": ["Capture at the levels of O_C–O_C in diamond", "Capture at the (+1/0) level of O_C in diamond, alone and with a neighbouring defect"], "method": "Every value is calculated by DFT, and not measured, in our plane-wave PAW DFT code. Each is under its method's name: the screened hybrid HSE06; DD-r²SCAN, which is r²SCAN with a share of 1/ε∞ = 0.173 of unscreened exact exchange; the middle-range hybrid HISS; or plain r²SCAN, whose gap is too narrow. The cell has 216 sites, on r²SCAN's lattice, with a shifted 2×2×2 k-mesh and smooth cutoffs centred on 510 eV (HSE06 and HISS) and 540 eV (DD-r²SCAN and r²SCAN). Each charge's start came from a search of many sites, shapes and spins in r²SCAN and HSE06, on an earlier build. HSE06 relaxed those starts. To find two states that a downhill path joins, one charge's structure is then given the other charge and relaxed. Each method relaxed both states at those spins, and followed each along the line through the minima, with closed shells kept unpolarised. Lower electronic states were searched for at both minima's structures, and not at the other points. The points take a looser SCF tolerance than the default, which moved a test's energy by under 0.2 meV. Where the carrier leaves its orbital on the defect, the difference of the two curves is extended as a straight line. Levels have Kumagai and Oba's correction (Phys. Rev. B 89, 195205), and count from that method's own band edges. Cross-sections follow Alkauskas, Yan and Van de Walle (Phys. Rev. B 90, 075202), on each method's anharmonic curves. All take HSE06's electron–phonon coupling with the bands within 26 meV of the edge, uncorrected for the cell's charge, and a point charge's Sommerfeld factor at HSE06's harmonic mean mass. That analysis is by our own code. There is no spin–orbit coupling, dispersion term, vibrational entropy or narrowing of the gap by vibrations.", "lab_check": {"result": "This kind missed most of the marks that were set before it was compared with measurements. Only its levels passed. The figures are HSE06's, mostly for Si, Ge and GaN, and no gate oxide or silicon nitride was checked.", "levels": "Passed in HSE06 and DD-r²SCAN, and missed in the other two. 55 of 57 were found, and missed by 0.13 eV on average (10% of the gap), and by up to 0.67. DD-r²SCAN's missed by 0.13, HISS's by 0.18 and r²SCAN's by 0.28. Differences within a host missed by 0.14 eV, which is 90% of their mean size, though those over 0.2 eV had the right sign in 93% of pairs. The only three in oxides (Ga₂O₃ and ZnO) were all about 0.4 eV too shallow (34 to 71% of their depth). HSE06's gaps of GaN and AlN are 8% too narrow, and the other hybrids' 5 to 16% too wide. Oxides' gaps may be further off.", "relaxation_energies": "Missed. 20 were too large by 0.17 eV on average (53% of the measured mean), as an offset and not a factor, and the other hybrids' were larger still. In GaN about 0.07 eV of that comes from how the measured ones are defined. Changes within a host were good to 28%, and those over 0.1 eV had the right sign in 96% of pairs. Ten phonon energies were 37% too low, largely as they leave out the ions beyond the cell.", "light": "Missed. All 16 energies were too low, by 0.45 eV on average (17%; DD-r²SCAN's missed by 12% and HISS's by 11%) and by up to 1.3 in ZnO, though changes over 0.2 eV within a host all had the right sign. Ten widths in GaN were within 11% on average, but their order was unreliable.", "cross_sections": "Missed badly. 30 of 44 got a value. The 16 that release under three times their relaxation energy were off by a median factor of 10, and by up to 10⁵. The other 14 were off by a median factor of about 6,000, and by up to 10¹⁰ or more, nearly all too low, as were all 7 at attractive centres.", "barriers": "Missed. The cross-sections' own had a value for only 11, which missed by 0.02 eV on average, or as much as their size. Of the 16 classical barriers on the curves, 8 were under 0.1 eV, and the rest were 0.12 to 2.3 eV. So a high barrier or a small cross-section here doesn't show that the real capture is slow."}, "known_error": "A random sample, of 69 levels of 25 defects, was repeated in HSE06 in a cell about twice as large, at one k-point. In gaps over 2 eV the levels moved by 0.3% of the gap on average, the relaxation energies by 1.5% of their mean and the barriers by 5% of theirs. In narrower gaps those were 1.3%, 7% and 27%, the last mostly in a few cases. Cross-sections typically moved under twofold, but at worst by over 10⁵ (in Ge). By the later, fuller set of those repeats, about one in nine distances between the minima, and one in seven Huang–Rhys factors, moved by 10% or more. Searching 26 crossings in all coordinates changed their barriers by about 20% of their mean, and lowered 5 by over 0.1 eV. In a small cell, VASP's HSE06 repeated 172 sums of the two relaxation energies to 0.3% of their mean in the wider gaps, and to 0.5% in the narrower. In one more it ended in another electronic state, and was 55% higher. A barrier that rests on an extended curve is rough. Searching 61 defects again, with three times the random moves, found a lower state at 7 of their 183 stable charges (4%).", "definitions": "Q is the mass-weighted distance along the straight line from the higher charge's minimum (x = 0) to the lower's (x = 1). A charge's relaxation energy is its energy at the other's structure above its own minimum. Its phonon energy is from the cell's curvature along Q about that minimum, and its Huang–Rhys factor counts the phonons in its relaxation. A barrier on the curves is the least classical energy at which the two states meet, with the carrier at its band's edge. Tunnelling or a crossing off the line can make a real activation energy far lower, and a repulsive centre's field adds to it. Marcus's is (released − λ)²/4λ, for the mean relaxation energy λ, where the two are within twofold. A capture is inverted if it releases more than the final charge's relaxation energy. Light's energies are vertical ones, between the level and that band's edge. They're given where they lie in the gap and both charges keep the carrier on the defect, and don't show that it glows. A width is at half height, for a Gaussian. It takes one vibration along the line for all those in the cell, and so is narrower than they would give wherever soft and stiff ones both take part. A cross-section is for direct capture by many phonons alone, into one final structure, and is the coefficient over √(3kT/m), with the density-of-states mass. It leaves out capture through excited or hydrogen-like states, other vibrations, Auger capture and light, so a real one can be far larger. The carrier is taken to be in its band, though many oxides trap holes by themselves. A host's atom between the sites, with an empty site beside it, has sometimes just swung aside by about 1 Å, with its bonds whole. A small v is a vacancy.", "notes_with_values_in_HSE06_unless_they_name_another_method": ["Some of these results are doubtful; see the notes after them."], "band_gap_eV": {"HSE06": 5.3, "DD-r²SCAN": 5.59, "HISS": 6.02, "r²SCAN": 4.36}, "level_above_valence_band_eV": {"HSE06": 2.17, "DD-r²SCAN": 2.14, "HISS": 2.45, "r²SCAN": 1.56}, "distance_between_the_minima_u½Å": {"HSE06": 1.62, "DD-r²SCAN": 1.62, "HISS": 1.69, "r²SCAN": 1.55}, "longest_move_of_an_atom_Å": {"HSE06": 0.29, "DD-r²SCAN": 0.29, "HISS": 0.31, "r²SCAN": 0.28}, "states": [{"charge": 1, "net_spin_μB": 1, "structure_in_HSE06": "One O lies 0.32 Å from a 4-fold site of C, with 3 C at 1.50 to 1.53 Å. One O lies 0.36 Å from a 4-fold site of C, with 2 C at 1.40 Å. Those two atoms are 2.11 Å apart.", "relaxation_energy_eV": {"HISS": 1.04}, "phonon_energy_meV": {"HSE06": 80, "DD-r²SCAN": 78, "HISS": 85, "r²SCAN": 72}, "Huang_Rhys_factor": {"HSE06": 9.6, "DD-r²SCAN": 10.0, "HISS": 12.0, "r²SCAN": 7.0}}, {"charge": 0, "net_spin_μB": 0, "structure_in_HSE06": "One O lies 0.38 Å from a 4-fold site of C, with 2 C at 1.39 Å. One O lies 0.38 Å from a 4-fold site of C, with 2 C at 1.39 Å. Those two atoms are 2.09 Å apart.", "relaxation_energy_eV": {"HSE06": 1.35, "DD-r²SCAN": 1.51, "HISS": 1.83, "r²SCAN": 1.18}, "phonon_energy_meV": {"HSE06": 76, "DD-r²SCAN": 77, "HISS": 78, "r²SCAN": 76}, "Huang_Rhys_factor": {"HSE06": 18.0, "DD-r²SCAN": 20.0, "HISS": 23.0, "r²SCAN": 16.0}}], "electron_capture": {"reaction": "O_C–O_C(+1) + e⁻ → O_C–O_C(0)", "centre": "attractive", "energy_released_eV": {"HSE06": 3.13, "DD-r²SCAN": 3.45, "HISS": 3.57, "r²SCAN": 2.8}, "barrier_rests_on_an_extended_curve_in": "HSE06, DD-r²SCAN, HISS and r²SCAN", "barrier_on_the_curves_eV": {"HSE06": "1.1 to over 2.5, by where the extension begins", "DD-r²SCAN": "1.2 to over 2.5, by where the extension begins", "HISS": "0.5 to 0.9, by where the extension begins", "r²SCAN": "1.4 to over 2.5, by where the extension begins"}, "emitted_light_eV": {"HSE06": 1.78, "DD-r²SCAN": 1.94, "HISS": 1.74, "r²SCAN": 1.62}, "absorbed_light_that_frees_the_carrier_eV": {"HSE06": 3.9, "DD-r²SCAN": 4.24, "HISS": 4.6, "r²SCAN": 3.3}, "no_cross_section": "The curves give none."}, "hole_capture": {"reaction": "O_C–O_C(0) + h⁺ → O_C–O_C(+1)", "centre": "neutral", "energy_released_eV": {"HSE06": 2.17, "DD-r²SCAN": 2.14, "HISS": 2.45, "r²SCAN": 1.56}, "barrier_on_the_curves_eV": {"HSE06": "not found, as the level stops moving", "DD-r²SCAN": "not found, as the level stops moving", "HISS": "not found, as the level stops moving", "r²SCAN": "not found, as the level stops moving"}, "emitted_light_eV": {"HSE06": 1.4, "DD-r²SCAN": 1.35, "HISS": 1.42, "r²SCAN": 1.06}, "its_width_at_0_K_eV": {"HSE06": 0.2, "DD-r²SCAN": 0.19, "HISS": 0.36, "r²SCAN": 0.19}, "absorbed_light_that_frees_the_carrier_eV": {"HSE06": 3.52, "DD-r²SCAN": 3.65, "HISS": 4.28, "r²SCAN": 2.74}, "no_cross_section": "The curves give none."}, "agreement_between_methods": {"the_level_lies": {"in the gap's lower half": "HSE06, DD-r²SCAN, HISS and r²SCAN"}, "the_electron's_capture_is": {"inverted": "HSE06, DD-r²SCAN, HISS and r²SCAN"}, "the_hole's_capture_is": {"inverted": "HSE06, DD-r²SCAN, HISS and r²SCAN"}, "range_of_λ_among_the_hybrids_as_percent_of_its_mean": 31}, "atoms_in_HSE06": {"orbital_that_takes_the_carrier": "By Löwdin's projections at x = 0.5 and one k-point, which can make like atoms differ, it has 53% on C5 (mostly p) and 16% on O1 (mostly p), and 5% on the half of the atoms that is furthest from the defect.", "bonds_and_near_distances_that_change_most_Å_from_+1_to_0": ["C5–O1 1.531 → 2.046", "C4–O1 1.499 → 1.388", "C3–O1 1.498 → 1.388", "C5–C9 1.542 → 1.476", "C5–C8 1.542 → 1.476", "C4–C7 1.539 → 1.574"], "columns": "atom | place at x = 0, in Å from the defect's middle | move to x = 1, in Å | moments at x = 0 and 1, in μB", "nearest_atoms": ["O1 | -0.73 0.54 -0.54 | -0.18 -0.17 0.17 | 0.00 -0.10", "O2 | 0.73 -0.54 0.54 | 0.02 0.00 0.00 | 0.11 0.10", "C1 | 1.37 -1.41 -0.34 | 0.01 0.01 -0.01 | 0.01 0.01", "C2 | 1.37 0.34 1.41 | 0.01 0.01 -0.01 | 0.01 0.01", "C3 | -1.48 -0.51 -1.30 | -0.05 0.00 0.06 | 0.00 -0.01", "C4 | -1.48 1.30 0.51 | -0.05 -0.06 0.00 | 0.00 -0.01", "C5 | 0.36 1.30 -1.30 | 0.18 0.10 -0.10 | 0.00 -0.52", "C6 | -0.68 -1.57 1.57 | -0.01 0.01 -0.01 | 0.51 0.52", "C7 | -0.52 2.12 1.39 | -0.01 -0.03 -0.02 | 0.00 0.00", "C8 | 1.25 2.13 -0.35 | 0.04 0.03 -0.03 | 0.00 -0.03", "C9 | 1.25 0.35 -2.13 | 0.04 0.03 -0.03 | 0.00 -0.03"]}, "curves_in_HSE06": {"columns": "x | Q in u½Å | the cell's energy in eV above its own minimum, of O_C–O_C(+1) | of O_C–O_C(0). Brackets mark a point that the curve leaves out, as one charge's electrons are changing their state there or before it, and a dash one that wasn't obtained.", "points": ["-0.75 | -1.21 | 2.680 | (3.778)", "-0.61 | -0.98 | 1.464 | (2.694)", "-0.44 | -0.72 | 0.634 | (1.974)", "-0.33 | -0.53 | 0.301 | (1.688)", "0.00 | 0.00 | 0.000 | (1.347)", "0.25 | 0.41 | 0.093 | 0.998", "0.50 | 0.81 | 0.297 | 0.475", "0.75 | 1.22 | 0.542 | 0.117", "1.00 | 1.62 | 0.774 | 0.000", "1.27 | 2.06 | 1.013 | 0.128", "1.59 | 2.58 | 1.498 | 0.582", "1.93 | 3.13 | 2.312 | 1.383", "2.30 | 3.73 | 3.524 | 2.585"]}, "host_crystal": {"primitive_cell_Å": ["0.0000 1.7799 -1.7799", "-1.7799 -1.7799 0.0000", "0.0000 1.7799 1.7799"], "supercell_matrix": [[-3, 0, 3], [-3, 0, -3], [-3, -6, -3]], "nearest_image_Å": 10.7, "means_over_directions_in_r²SCAN": {"optical_permittivity": 5.78, "static_permittivity": 5.78}, "masses_of_one_band_and_valley_in_HSE06": {"electron": {"density_of_states": 0.48, "harmonic_mean": 0.37}, "hole": {"density_of_states": 0.61, "harmonic_mean": 0.33}}}, "notes_on_the_results": {"notes_with_values_in_HSE06_unless_they_name_another_method": ["In the search for starts O_C–O_C(0) had another spin within 0.1 eV, so its spin is undecided.", "In r²SCAN the search's lowest O_C–O_C(0) had a net spin of 2 μB, but that method's values here are at HSE06's spin.", "O_C–O_C(0) has opposed moments, and may be a broken-symmetry stand-in for its true spin state.", "In HSE06, DD-r²SCAN, HISS and r²SCAN the level stops moving along the line before it reaches the valence band. An excited state, which an extended curve may follow, or other motions could still take it there, so this doesn't show that holes are captured slowly.", "In HSE06, DD-r²SCAN and r²SCAN the range of the electron's barrier includes an extension from a point at which two orbitals seem to mix, which tends to be too high.", "In HSE06, DD-r²SCAN, HISS and r²SCAN the carrier changes its orbital on the defect between the minima. The curves keep to one orbital, so barriers beyond that change are less sure."]}, "run_times": ["HSE06 relaxation and search for lower electronic states in our DFT code, 3 runs (216 atoms): 33 to 40 s each on one H100.", "HSE06 in our DFT code: both charges' relaxations, the points of both curves, and the searches for lower electronic states (216 atoms): 324 s on one H100.", "HSE06 relaxation of the perfect supercell, and band edges in the primitive cell, in our DFT code (216 atoms): 13 s on one H100.", "HSE06 electron–phonon couplings with the band edges in our DFT code (216 atoms): 216 s on one H100.", "DD-r²SCAN in our DFT code: both charges' relaxations, the points of both curves, and the searches for lower electronic states (216 atoms): 353 s on one H100.", "DD-r²SCAN relaxation of the perfect supercell, and band edges in the primitive cell, in our DFT code (216 atoms): 15 s on one H100.", "HISS in our DFT code: both charges' relaxations, the points of both curves, and the searches for lower electronic states (216 atoms): 429 s on one H100.", "HISS relaxation of the perfect supercell, and band edges in the primitive cell, in our DFT code (216 atoms): 24 s on one H100.", "r²SCAN in our DFT code: both charges' relaxations, the points of both curves, and the searches for lower electronic states (216 atoms): 1,962 s on 32 vCPUs (AMD EPYC 9755).", "r²SCAN relaxation of the perfect supercell, and band edges in the primitive cell, in our DFT code (216 atoms): 38 s on 32 vCPUs (Intel Xeon)."]}